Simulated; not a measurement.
{"formula": "YbMnF5", "space_group": "C2/c", "property": "electric field gradients and quadrupole couplings", "method": {"name": "r²SCAN+U (U = 1.7 eV on Mn)", "program": "dft", "known_error": "In our tests on 74 crystals, none a known magnet or with a U, 83 quadrupole couplings lay typically 10% from the measured ones, but small ones can be far off, and in four salts with nearly degenerate d orbitals Fe's Mössbauer splittings were mostly 1.6 to 3 times too large."}, "notes": ["The gradients are for atoms at rest. Vzz is the tensor's principal value of largest size. A coupling is the size of eQVzz/h, for the isotope's tabulated quadrupole moment Q (Stone, IAEA, INDC(NDS)-0833, 2021). A site's number counts its element's sites in the structure's order.", "Spin–orbit coupling is left out, which can move the gradients at and beside Yb. In our tests it moved some heavy elements' by next to nothing, and Bi's in Bi₂Se₃ by over half.", "The gradients are those of the magnetic state, whose order, uneven filling of the orbitals or slight distortion can give a site a gradient or an asymmetry that the structure's symmetry forbids. Where it makes a site's atoms differ, the largest is given. An NQR line leaves out the hyperfine field of that order, which would split it.", "The remaining notes are on the crystal's structure and ground state.", "r²SCAN binds trivalent Yb too weakly, by about 0.6 eV for each Yb atom beyond its usual error, and divalent YbCl₂ by 0.4, in our tests against measurement. It also puts Yb's filled 4f levels too high, which narrows the gap of a compound of divalent Yb or closes it.", "Beside the open 4f shell of trivalent Ce, Eu or Yb, the gap in r²SCAN+U usually opens at the 4f levels, and was 4 to 8 times too narrow in our tests on five oxides.", "r²SCAN+U can choose the wrong magnetic order, or give one to a crystal that really has none."], "caution": "The crystal's structure or ground state is in some doubt; see the notes after the results.", "structure": {"cell": {"a": 8.987, "b": 6.778, "c": 7.527, "beta": 113.84}, "sites": [["Yb", "4e", 0, 0.4501, 0.25], ["Mn", "4a", 0, 0, 0], ["F", "4e", 0, 0.1198, 0.25], ["F", "8f", 0.0134, 0.3171, 0.964], ["F", "8f", 0.2434, 0.0342, 0.6282]], "relaxed_in": "r²SCAN+U (U = 1.7 eV on Mn)", "starting_structure": "a guess, made by putting other elements into another crystal's structure, and relaxing or resizing it with learned potentials"}, "values": {"sites": {"Yb": {"Vzz_1e21_V_per_m2": null}, "Mn": {"Vzz_1e21_V_per_m2": 4.02, "asymmetry": 0.25, "Vzz_axis": "at 86° to its shortest bond (to F)", "isotope": "55Mn", "quadrupole_coupling_size_MHz": 32.1, "highest_NQR_line_MHz": 9.51}, "F1": {"Vzz_1e21_V_per_m2": -5.5, "asymmetry": 0.34}, "F2": {"Vzz_1e21_V_per_m2": -4.26, "asymmetry": 0.34}, "F3": {"Vzz_1e21_V_per_m2": 7.28, "asymmetry": 0.02}}}, "ground_state": {"method": "r²SCAN+U", "program": "dft", "energy_above_hull_meV_per_atom": 41, "magnetic_order": "ferrimagnetic", "kind_of_order_is_decided_in_this_method": false}, "notes_on_the_results": {"notes": ["In 10²¹ V/m², Vzz comes out as −3.39 (asymmetry 0.35) at Yb. That isn't given as a value, since the f shell may be partly filled, and this calculation can't be relied on for which of its orbitals are filled.", "By Löwdin's projections, Mn's d orbitals hold 5.12 electrons, and dxy + dx²−y² − (dxz + dyz)/2 − dz² is −0.04, with z along the axis of Vzz. These counts move charge from anions to cations, so they compare only between sites with like neighbours, and to about 0.03 electron. A positive imbalance makes Vzz more positive, but uneven p orbitals, which aren't counted, often outweigh it.", "The remaining notes are on the crystal's structure and ground state.", "Learned potentials relaxed some other structures of this formula and put them higher, and DFT didn't calculate them, so one may still be lower.", "The magnetic order is undecided, since the lowest states are too close to rank with confidence.", "The gap depends on the order: in r²SCAN+U and on the same k-points, another state, with opposed spins and no net moment, has a gap that is 0.06 eV wider.", "The electrons with a U may settle in several states, and this is the lowest that a search found in this cell."]}, "run_times": {"this_property": ["r²SCAN+U single point with electric field gradients (14 atoms, 192 k-points, spin-polarised): 44 s on 16 vCPUs (AMD EPYC).", "r²SCAN+U single point (14 atoms, 192 k-points, spin-polarised): 58 s on 16 vCPUs (Intel Xeon).", "Together these used 27 vCPU-minutes."]}}